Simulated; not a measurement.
{"formula": "RaZr(AsO4)2", "space_group": "C2/m", "property": "electric field gradients and quadrupole couplings", "method": {"name": "r²SCAN", "program": "dft", "known_error": "In our tests on 74 crystals, 83 quadrupole couplings of various elements lay typically 10% from the measured ones, and within 25% four times in five, though small ones can be far off."}, "notes": ["The gradients are for atoms at rest. Vzz is the tensor's principal value of largest size. A coupling is the size of eQVzz/h, for the isotope's tabulated quadrupole moment Q (Stone, IAEA, INDC(NDS)-0833, 2021). A site's number counts its element's sites in the structure's order.", "We haven't compared a gradient at Ra with measurement, so the known error doesn't cover it.", "The values leave out spin–orbit coupling.", "The remaining notes are on the crystal's structure and ground state.", "Nearly all the compounds of Ra from which the hull is built are copies of like elements' compounds, so a missing competing phase is likelier than usual.", "The gap in r²SCAN is typically 20 to 30% too narrow, by our tests."], "values": {"sites": {"Ra": {"Vzz_1e21_V_per_m2": -22.8, "asymmetry": 0.09}, "Zr": {"Vzz_1e21_V_per_m2": -6.12, "asymmetry": 0.25, "isotope": "91Zr", "quadrupole_coupling_size_MHz": 26.0, "highest_NQR_line_MHz": 7.72}, "As": {"Vzz_1e21_V_per_m2": -6.73, "asymmetry": 0.01, "Vzz_axis": "towards a neighbouring O", "isotope": "75As", "quadrupole_coupling_size_MHz": 50.6, "highest_NQR_line_MHz": 25.3}, "O1": {"Vzz_1e21_V_per_m2": 12.5, "asymmetry": 0.09, "isotope": "17O", "quadrupole_coupling_size_MHz": 7.71, "highest_NQR_line_MHz": 2.31}, "O2": {"Vzz_1e21_V_per_m2": 13.4, "asymmetry": 0.02, "isotope": "17O", "quadrupole_coupling_size_MHz": 8.29, "highest_NQR_line_MHz": 2.49}, "O3": {"Vzz_1e21_V_per_m2": 11.8, "asymmetry": 0.11, "isotope": "17O", "quadrupole_coupling_size_MHz": 7.28, "highest_NQR_line_MHz": 2.18}}}, "structure": {"cell": {"a": 8.748, "b": 5.59, "c": 8.175, "beta": 93.78}, "sites": [["Ra", "2a", 0, 0, 0], ["Zr", "2c", 0, 0, 0.5], ["As", "4i", 0.3681, 0, 0.7136], ["O", "4i", 0.2295, 0, 0.5615], ["O", "4i", 0.3112, 0, 0.9033], ["O", "8j", 0.0223, 0.2536, 0.3126]], "relaxed_in": "r²SCAN", "starting_structure": "a guess, made by putting other elements into another crystal's structure, with its cell estimated from like compounds, by learned potentials and a fit to DFT's volumes"}, "ground_state": {"method": "r²SCAN", "program": "dft", "energy_above_hull_meV_per_atom": 0, "magnetic_order": "none"}, "notes_on_the_results": {"notes": ["By Löwdin's projections, As's p orbital along the axis of Vzz holds 0.66 electrons, and the two across it 0.66 each on average. These counts move charge from anions to cations, so they compare only between sites with like neighbours, and to about 0.03 electron. In our tests an imbalance of under 0.2 electron followed the gradient poorly."]}, "run_times": {"this_property": ["r²SCAN single point with electric field gradients (12 atoms, 196 k-points): 48 s on 4 vCPUs (Intel Xeon).", "r²SCAN single point (12 atoms, 196 k-points): 44 s on 4 vCPUs (Intel Xeon).", "Together these used 6.1 vCPU-minutes."]}}